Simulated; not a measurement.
{"formula": "Na2CdSnS4", "space_group": "I-4", "property": "relaxed structure and ground state", "method": {"name": "optB86b-vdW", "program": "VASP 6.6.1", "in_general": "The crystal is relaxed with density functional theory in VASP, a plane-wave PAW code, using optB86b-vdW, a nonlocal van der Waals functional, with spin. DFT starts from a learned potential's guess (PET-MAD or PET-OMat) where that lies near the starting structure, and from the starting structure too where the guess goes far. A few collinear magnetic orders are tried wherever a moment survives, and the relaxation keeps the starting symmetry unless such an order lowers it. All this is at 0 K, for perfectly ordered crystals, without zero-point energy, spin–orbit coupling or a Hubbard U. VASP gives the energies, forces and stresses, and our own optimiser moves the atoms and the cell, with the stress corrected for the finite cutoff."}, "values": {"volume_Å3_per_atom": 26.34, "density_g_per_cm3": 3.19, "formation_energy_eV_per_atom": -0.82, "band_gap_eV": 1.83, "least_direct_gap_eV": 1.83, "magnetic_order": "none"}, "structure": {"cell": {"a": 6.542, "c": 9.848}, "sites": [["Na", "2a", 0, 0, 0], ["Na", "2c", 0, 0.5, 0.25], ["Cd", "2b", 0, 0, 0.5], ["Sn", "2d", 0, 0.5, 0.75], ["S", "8g", 0.2131, 0.2645, 0.6244]], "relaxed_in": "optB86b-vdW", "starting_structure": "a calculated one from the Materials Project", "before_relaxation": {"space_group": "C2", "cell": {"a": 9.004, "b": 10.498, "c": 6.467, "beta": 133.8}, "sites": [["Na", "2a", 0, 0, 0], ["Na", "2b", 0, 0.2537, 0.5], ["Cd", "2a", 0, 0.4873, 0], ["Sn", "2b", 0, 0.7374, 0.5], ["S", "4c", 0.2115, 0.6117, 0.4719], ["S", "4c", 0.2296, 0.8597, 0.9403]]}}, "notes_on_the_results": {"notes": ["Relaxed Na₂CdSnS₄: space group I-4, 8 atoms in the primitive cell, 26.34 Å³ per atom, 3.19 g/cm³", "The crystal began in space group C2 with 8 atoms in the primitive cell, and ended within 0.03 Å of this higher symmetry.", "Neighbours: Na1 has 4 S at 2.72 Å [NaS₄ tetrahedron, angles 102 to 126°]. Na2 has 4 S at 2.84 Å [NaS₄, with angles of 101 and 128°]. Cd has 4 S at 2.54 Å [CdS₄ tetrahedron, angles 103 to 122°]. Sn has 4 S at 2.42 Å [SnS₄ tetrahedron, angles 105 to 118°]. S has 1 Sn at 2.42 Å, 1 Cd at 2.54 Å and 2 Na at 2.72 and 2.84 Å.", "Formation energy: −0.820 eV per atom, from bcc Na (space group Im-3m), hcp Cd (space group P6_3/mmc), white Sn (space group I4_1/amd; optB86b-vdW puts this form 23 meV per atom lower than grey Sn) and orthorhombic S₈ (space group Fddd).", "Magnetism: no moments survive from a start with parallel spins.", "Band gap (optB86b-vdW): 1.83 eV, direct, at Γ."]}, "run_times": {"this_calculation": ["VASP, optB86b-vdW single point (8 atoms, 3×3×3 k-mesh, spin-polarised, light settings): 35 s on 16 vCPUs (Intel Xeon).", "The learned potential PET-OMat, finite-difference Hessian to precondition DFT's relaxation, 3 runs (8 atoms): 10 to 11 s each on 4 vCPUs (AMD EPYC), summing to 31 s.", "VASP, optB86b-vdW relaxation, 3 runs (8 atoms): from 75 s (3×3×3 k-mesh, 3 steps) to 3.4 min (5×5×5 k-mesh, 3 steps) on 16 vCPUs, summing to 6.2 min.", "VASP, optB86b-vdW single point with band energies (8 atoms, 48 k-points, bands at 114 k-points): 1.8 min on 16 vCPUs (AMD EPYC).", "Together these used 2.3 vCPU-hours."]}}